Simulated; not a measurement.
{"formula": "SrCa3Mg4Si8O24", "space_group": "P2", "property": "spin–orbit splittings at the band edges", "method": {"name": "r²SCAN with spin–orbit coupling", "program": "dft", "known_error": "In our tests on 11 semiconductors with no atom heavier than tellurium, r²SCAN's split-off energies were typically 5% under the measured ones (in Carrier and Wei, arXiv:cond-mat/0403409), while its gaps are usually too narrow, and its spin splittings have had only one test against measurement (Sakano et al., arXiv:1205.3005)."}, "notes": ["The bands, and so the gap, were made self-consistent with spin–orbit coupling, with no atom moved.", "But for a few atoms, the crystal's cell is nearly 2 copies of a smaller one. The smaller cell's bands and phonon branches are folded into this one's zone, so a gap may be direct, or a state or mode lie at Γ, only by that folding.", "The remaining notes are on the crystal's structure and ground state.", "The gap in r²SCAN is typically 20 to 30% too narrow, by our tests."], "values": {"r²SCAN_gap_without_the_coupling_eV": 5.91, "r²SCAN_gap_with_the_coupling_eV": 5.91, "valence_top_at": "Γ", "conduction_bottom_at": "Γ", "valence_spin_splitting_meV": 0, "valence_spin_splitting_coefficient_α_eV_Å": "under 0.05", "conduction_spin_splitting_meV": 0, "conduction_spin_splitting_coefficient_α_eV_Å": "under 0.05"}, "structure": {"cell": {"a": 5.265, "b": 8.983, "c": 9.769, "beta": 105.57}, "sites": [["Sr", "1a", 0, -0.0009, 0], ["Ca", "1b", 0, 0.8931, 0.5], ["Ca", "1c", 0.5, 0.394, 0], ["Ca", "1d", 0.5, 0.4945, 0.5], ["Mg", "1a", 0, 0.6006, 0], ["Mg", "1b", 0, 0.2866, 0.5], ["Mg", "1c", 0.5, 0.7825, 0], ["Mg", "1d", 0.5, 0.1018, 0.5], ["Si", "2e", 0.1897, 0.2897, 0.2155], ["Si", "2e", 0.1937, 0.6002, 0.7127], ["Si", "2e", 0.3074, 0.7846, 0.2869], ["Si", "2e", 0.3125, 0.1022, 0.7829], ["O", "2e", 0.1046, 0.6758, 0.3514], ["O", "2e", 0.11, 0.2138, 0.8456], ["O", "2e", 0.2038, 0.4436, 0.1379], ["O", "2e", 0.208, 0.4444, 0.6378], ["O", "2e", 0.2248, 0.1072, 0.6128], ["O", "2e", 0.2258, 0.7731, 0.117], ["O", "2e", 0.2771, 0.6059, 0.8831], ["O", "2e", 0.2761, 0.2829, 0.3856], ["O", "2e", 0.2911, 0.942, 0.3597], ["O", "2e", 0.309, 0.945, 0.8569], ["O", "2e", 0.3942, 0.7102, 0.6477], ["O", "2e", 0.3925, 0.1804, 0.1523]], "relaxed_in": "r²SCAN", "starting_structure": "a calculated one from the Materials Project"}, "ground_state": {"method": "r²SCAN", "program": "dft", "energy_above_hull_meV_per_atom": 2, "magnetic_order": "none"}, "notes_on_the_results": {"notes": ["Without the coupling, neither edge is a threefold level that lies clear of the other bands, so no split-off energy is given.", "Spins at the valence edge: the band's two branches lie within 1 meV of each other. Near Γ they have no splitting that is linear in k, or one with a coefficient under 0.05 eV Å.", "Spins at the conduction edge: the band's two branches lie within 1 meV of each other. Near Γ they have no splitting that is linear in k, or one with a coefficient under 0.05 eV Å."]}, "run_times": {"this_property": ["r²SCAN+SOC single point with band energies (40 atoms, 24 k-points, with a search for the band edges over many further k-points): 3.7 min on 16 vCPUs (AMD EPYC)."]}}